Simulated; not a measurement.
{"formula": "NaTmGeO4", "space_group": "Pnma", "property": "effective masses", "method": {"name": "r²SCAN without spin–orbit coupling or phonons, as the bare bands' conductivity masses, averaged over each edge's carriers at 300 K", "program": "Our DFT code and BoltzTraP2 26.3.1"}, "notes": ["A carrier's mass is the harmonic mean over directions.", "The distance to the next band is the least at one k-point, among the states within 0.1 eV of the edge.", "Real 4f levels, which are left out, can lie within the gap, and then take the place of a band edge.", "Values are capped at 50 mₑ. A heavier mass is only rough, and the interpolation's noise can make it far too light.", "Coordinates of k are in the reciprocal axes of the conventional cell.", "The remaining notes are on the crystal's structure and ground state.", "Tm is calculated as trivalent, with its 4f electrons held in the core, so their moment and levels are left out. Its PAW file is pslibrary's, regenerated with an added f projector that was set by agreement with VASP.", "Tm's empty 4f level may really lie below the conduction band, and narrow the gap.", "The gap in r²SCAN is usually too narrow, unless a real 4f level lies inside it."], "caution": "Some of these results are doubtful; see the notes after them.", "values": {"electron_mass_mₑ": 0.44, "electron_masses_by_direction_mₑ": {"along a": 0.42, "along c": 0.45, "along b": 0.46}, "electron_density_of_states_mass_mₑ": 0.43, "effective_density_of_conduction_states_at_300_K_per_cm3": 7.1e+18, "conduction_bottom_at": "Γ", "distance_to_the_next_conduction_band_eV": 1.22, "hole_mass_mₑ": 3.4, "hole_masses_by_direction_mₑ": {"along b": 1.5, "along c": 5.1, "along a": "over 50"}, "hole_density_of_states_mass_mₑ": 6.8, "effective_density_of_valence_states_at_300_K_per_cm3": 4.5e+20, "valence_top_at": "zone-boundary point k = (0.5, 0, 0.5)", "distance_to_the_next_valence_band_eV": 0.0}, "structure": {"cell": {"a": 11.272, "b": 6.344, "c": 5.231}, "sites": [["Na", "4a", 0, 0, 0], ["Tm", "4c", 0.2233, 0.25, 0.4951], ["Ge", "4c", 0.4022, 0.25, 0.0535], ["O", "4c", 0.0468, 0.25, 0.3279], ["O", "4c", 0.3888, 0.25, 0.7248], ["O", "8d", 0.1752, 0.5402, 0.7091]], "relaxed_in": "r²SCAN", "starting_structure": "a calculated one from the Materials Project"}, "ground_state": {"method": "r²SCAN", "program": "our DFT code", "energy_above_hull_meV_per_atom": 0, "magnetic_order_without_4f_moments": "none"}, "notes_on_the_results": {"notes": ["Holes, whose edge lies at the zone-boundary point k = (0.5, 0, 0.5): 1.46 mₑ along b, 5.13 along c and 110 along a, with a harmonic mean of 3.37. Their density-of-states mass, with all bands and valleys, is 6.83 mₑ. Two bands meet at the edge."], "on_the_method": {"known_error": "We have no test on bands as narrow as its holes', whose masses depend strongly on the functional, and whose real carriers often hop as small polarons."}}, "run_times": {"this_property": ["Our DFT code, r²SCAN single point with band energies, 6 runs (28 atoms, 24 k-points): from 11 s (bands at 29 k-points) to 43 s (bands at 320 k-points) on 16 vCPUs (AMD EPYC), summing to 2.6 min.", "BoltzTraP2, band interpolation and Boltzmann transport (28 atoms, 9 bands, 426 irreducible k-points): 11 s on 4 vCPUs (AMD EPYC).", "Together these used 42 vCPU-minutes."]}}